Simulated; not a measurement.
{"formula": "Zn0.75Sn0.25O", "space_group": "P6_3mc", "property": "random alloy", "of": {"alloy": "Zn1-xSnxO", "x": 0.25}, "method": {"name": "r²SCAN on a special quasirandom cell of 120 atoms, at 0 K and without the entropy of mixing; the gap is HSE06's without spin–orbit coupling, self-consistent on one k-point, plus what a dense mesh adds in the end members, and with degenerate band edges averaged", "program": "The DFT code, and icet 4.0 for the arrangement", "known_error": "In our tests on 31 oxides and halides of Zn, Cd, Ga, In, Ge, Sn or Sb, HSE06's gap was nearly always narrower than the measured one, by 0.55 eV on average."}, "notes": ["The distances are means over each shared site's 4 nearest atoms in the structure that is given, and leave out any bond that the cell has formed since.", "The formation energy is relative to hcp Zn, grey Sn and O₂ molecules.", "Our list of phases has no other structure of this formula, so none was compared.", "Coordinates of k are in the reciprocal axes of the conventional cell."], "caution": "Some of these results are doubtful; see the notes after them.", "values": {"band_gap_eV": 1.82, "band_gap_with_spin_orbit_eV": 1.81, "gap_type": null, "bowing_at_this_x_eV": null, "end_members_gaps_in_this_structure_eV": {"ZnO": 2.53}, "mixing_energy_meV_per_atom": -8.0, "interaction_parameter_eV_per_shared_site": -0.086, "formation_energy_eV_per_atom": -1.434, "density_g_per_cm3": 5.99, "volume_Å3_per_atom": 13.13, "volume_above_vegards_law_percent": -3.6, "mean_lengths_of_the_given_structures_bonds_Å": {"Zn–O": 2.01, "Sn–O": 2.43}}, "structure": {"cell": {"a": 3.391, "c": 5.276}, "sites": [[{"Zn": 0.75, "Sn": 0.25}, "2b", "1/3", "2/3", 0], ["O", "2b", "1/3", "2/3", 0.3731]], "relaxed_in": "r²SCAN", "starting_structure": "one between the relaxed ZnO and SnO, both begun in the structure of ZnO, which is a measured one from the Crystallography Open Database"}, "ground_state": {"method": "r²SCAN", "program": "dft", "energy_above_hull_meV_per_atom": 144}, "notes_on_the_results": {"notes": ["The cell didn't keep the structure that is given, since its atoms moved up to 1.8 Å from their sites, so its values are those of a distorted form.", "The valence top has only 3% of its weight near k = (0.39, 0.23, 0.41) and the conduction bottom has only 22% of its weight at Γ, unlike an end member's, so the gap counts as neither direct nor indirect. It may be narrower in a larger cell.", "The bowing has no value, since the end members' structures differ too much. Taken as they stand, the gaps would give 11.16 eV.", "That figure is of the gap from near k = (0.39, 0.23, 0.41) to Γ, which is 3.80 eV in ZnO and 4.24 in SnO.", "In the form that it relaxes to, SnO has a gap of 1.61 eV.", "SnO keeps this space group, but differs much from ZnO in its atoms' places or its cell's shape, and the mixing energy and Vegard's law are taken from that form.", "By a learned potential, SnO would distort in this structure and gain 425 meV per atom. Its energy and volume leave that out, while the alloy's cell was free to distort, so the mixing energy may be too low, and the departure from Vegard's law may be the distortion's.", "Among measured and predicted phases the hull is of ZnO (P6_3mc), SnO2 (P4_2/mnm) and Sn, and lies 152 meV per atom below those end members.", "The structure is the supercell's average, in ZnO's symmetry, and the atoms lie up to 1.77 Å from its sites. A learned potential took the relaxation's first steps, and DFT finished it."]}, "run_times": {"this_property": ["r²SCAN single point, 7 runs (4 atoms): from 5 s (1,008 k-points) to 12 s (240 k-points) on 4 vCPUs, summing to 50 s.", "r²SCAN relaxation, 5 runs (4 atoms): from 5 s (245 k-points, 4 steps) to 10 s (196 k-points, 9 steps) on 4 vCPUs, summing to 38 s.", "r²SCAN relaxation (120 atoms, 2×2×2 k-mesh, 7 steps): 3.1 min on 16 vCPUs (AMD EPYC).", "r²SCAN single point with band energies, 8 runs (4 atoms): from 4 s (245 k-points, bands at 3 k-points) to 8 s (30 k-points, bands at 4 k-points) on 4 vCPUs, summing to 49 s.", "r²SCAN single point with band energies (120 atoms, 1 k-point, bands at 14 k-points): 1.7 min on 16 vCPUs (AMD EPYC).", "The learned potential PET-MAD, first guess at the structure, which DFT may not use (4 atoms): 13 s on 4 vCPUs (AMD EPYC).", "The learned potential PET-MAD, relaxations of the shaken end members, with the choice of their supercell (120 atoms): 5.0 min on 4 vCPUs (AMD EPYC).", "HSE06 single point with band energies, 4 runs (4 atoms, bands at 4 k-points): from 10 s (30 k-points) to 17 s (245 k-points) on 16 vCPUs (AMD EPYC), summing to 53 s.", "icet and the learned potential PET-MAD, search for a special quasirandom structure, and its relaxation to start DFT from (120 atoms): 2.9 min on 4 vCPUs (AMD EPYC).", "r²SCAN+SOC single point with band energies, 2 runs (4 atoms, 30 k-points, bands at 4 k-points): 9 s each on 4 vCPUs (AMD EPYC).", "r²SCAN+SOC single point with band energies (120 atoms, 1 k-point, bands at 2 k-points): 2.4 min on 16 vCPUs (AMD EPYC).", "HSE06 single point with unfolded bands (120 atoms, 1 k-point, bands at 3 k-points): 42 min on 16 vCPUs (AMD EPYC).", "Together these used 14 vCPU-hours.", "Its runs, timed or not, include those on its pure end members."]}}